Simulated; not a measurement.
{"formula": "Sb3AsSe6", "space_group": "P2_1/m", "property": "spin–orbit splittings at the band edges", "method": {"name": "r²SCAN with spin–orbit coupling", "program": "dft", "known_error": "In our tests on 11 semiconductors with no atom heavier than tellurium, r²SCAN's split-off energies were typically 5% under the measured ones (in Carrier and Wei, arXiv:cond-mat/0403409), while its gaps are usually too narrow, and its spin splittings have had only one test against measurement (Sakano et al., arXiv:1205.3005)."}, "notes": ["The bands, and so the gap, were made self-consistent with spin–orbit coupling, with no atom moved.", "The crystal has an inversion, which with time reversal keeps every level twofold, so no band's spins are split.", "Coordinates of k are in the reciprocal axes of the conventional cell."], "caution": "The crystal's structure or ground state is in some doubt; see the notes after the results.", "structure": {"cell": {"a": 11.885, "b": 3.915, "c": 12.497, "beta": 106.19}, "sites": [["Sb", "2e", 0.0604, 0.25, 0.3418], ["Sb", "2e", 0.4304, 0.25, 0.8607], ["Sb", "2e", 0.645, 0.25, 0.5652], ["As", "2e", 0.8254, 0.25, 0.0534], ["Se", "2e", 0.0347, 0.25, 0.8815], ["Se", "2e", 0.2438, 0.25, 0.2669], ["Se", "2e", 0.3849, 0.25, 0.0552], ["Se", "2e", 0.4249, 0.25, 0.604], ["Se", "2e", 0.7478, 0.25, 0.2128], ["Se", "2e", 0.8666, 0.25, 0.5075]], "relaxed_in": "r²SCAN+rVV10", "starting_structure": "a calculated one from the Alexandria database"}, "values": {"r²SCAN_gap_without_the_coupling_eV": 0.15, "r²SCAN_gap_with_the_coupling_eV": 0.13, "valence_top_at": "near k = (0.5, 0.16, −0.49)", "conduction_bottom_at": "near k = (0.21, 0, 0.04)", "valence_spin_splitting_meV": 0, "valence_spin_splitting_coefficient_α_eV_Å": 0, "conduction_spin_splitting_meV": 0, "conduction_spin_splitting_coefficient_α_eV_Å": 0}, "ground_state": {"method": "r²SCAN+rVV10", "program": "dft", "energy_above_hull_meV_per_atom": 44, "magnetic_order": "none"}, "notes_on_the_results": {"notes": ["Without the coupling, neither edge is a threefold level that lies clear of the other bands, so no split-off energy is given.", "The remaining notes are on the crystal's structure and ground state.", "The ground state's band edges weren't searched for again with spin–orbit coupling, so its gap with that may be too wide.", "In r²SCAN+rVV10, a gap as narrow as this crystal's is often half the real one, or less."]}, "run_times": {"this_property": ["r²SCAN single point (20 atoms, 18 k-points): 20 s on 4 vCPUs (AMD EPYC).", "r²SCAN single point (20 atoms, 72 k-points): 14 s on 16 vCPUs (AMD EPYC).", "r²SCAN single point with band energies, 3 runs (20 atoms, 48 k-points): from 15 s (bands at 15 k-points) to 36 s (bands at 101 k-points) on 16 vCPUs (AMD EPYC), summing to 71 s.", "r²SCAN+SOC single point with band energies (20 atoms, 36 k-points, with a search for the band edges over many further k-points): 59 s on 16 vCPUs (AMD EPYC).", "Together these used 40 vCPU-minutes."]}}